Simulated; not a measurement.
{"formula": "TiC", "space_group": "Fm-3m", "property": "the elastic constants, and the bulk, shear and Young's moduli, in a hybrid", "method": {"name": "small strains in a hybrid, starting from the crystal as relaxed in HSEsol", "program": "dft", "run_in": "HSEsol", "as_run": ["The DFT code strained the relaxed crystal in HSEsol. Its stresses are corrected for a coarse k-mesh by runs of r²SCAN. r²SCAN has next to no gap there, so that correction is rough."], "in_general": "The crystal is strained slightly along each independent direction, in the hybrid that relaxed it and its own magnetic order. Each cell's atoms are relaxed on a coarse k-mesh, and r²SCAN's change of stress on a fine one corrects for that, except in a magnetic or correlated insulator, or where a strain nearly closes r²SCAN's gap. The moduli are Hill's means at 0 K. The DFT code relaxes the crystal and each strained cell's atoms, and gives the stresses. Our own scripts combine them and fit the constants.", "caveats": ["Those differ slightly, which adds to the error of any difference between the runs, and can by itself fail a check."]}, "caution": "Some of these results are doubtful; see the notes after them.", "values": {"bulk_modulus_in_GPa": 289, "shear_modulus_in_GPa": 214, "Young's_modulus_in_GPa": 514}, "structure": {"cell": {"a": 4.279}, "sites": [["Ti", "4a", 0, 0, 0], ["C", "4b", 0.5, 0.5, 0.5]], "relaxed_in": "HSEsol", "starting_structure": "a measured one from the Crystallography Open Database"}, "notes_on_the_results": {"notes": ["The DFT code strained the relaxed crystal in HSEsol. Its stresses are corrected for a coarse k-mesh by runs of r²SCAN. r²SCAN has next to no gap there, so that correction is rough.", "Elastic constants in GPa (atoms relaxed under strains of about 2%): C₁₁ = 587, C₁₂ = 140, C₄₄ = 208.", "A polycrystal, by Hill's mean: bulk modulus 289 GPa, shear modulus 214 GPa, Young's modulus 514 GPa, Poisson's ratio 0.20.", "With 3,375 k-points on the coarse mesh in place of 2,197, the bulk and shear moduli are 289 and 213 GPa, and single strains' stiffnesses move by up to 1%.", "Held at the hybrid's lattice and not its own, and with its atoms relaxed, r²SCAN gives a bulk modulus of 301 GPa and a shear modulus of 210 GPa."], "on_the_method": {"caveats": ["With 3,375 k-points on the coarse mesh in place of 2,197, the bulk and shear moduli are 289 and 213 GPa, and single strains' stiffnesses move by up to 1%."]}}, "run_times": {"this_calculation": ["r²SCAN relaxation in a fixed cell for the elastic constants (2 atoms, 27×27×27 k-mesh, 1 step): 4 s on 4 vCPUs (AMD EPYC).", "r²SCAN relaxation in a fixed cell for the elastic constants, 2 runs (2 atoms, 27×27×27 k-mesh, 1 step): 6 to 14 s each on 16 vCPUs (AMD EPYC).", "HSEsol relaxation in a fixed cell for the elastic constants, 2 runs (2 atoms, 13×13×13 k-mesh, 1 step): 75 to 87 s each on 16 vCPUs.", "r²SCAN single point for the elastic constants, 4 runs (2 atoms): from 8 s (13×13×13 k-mesh) to 10 s (15×15×15 k-mesh) on 4 vCPUs (AMD EPYC), summing to 36 s.", "r²SCAN single point for the elastic constants, 2 runs (2 atoms, 27×27×27 k-mesh): 16 to 19 s each on 4 vCPUs (AMD EPYC).", "HSEsol single point for the elastic constants, 2 runs (2 atoms, 15×15×15 k-mesh): 1.8 to 1.9 min each on 16 vCPUs (AMD EPYC).", "Together these used 1.9 vCPU-hours."]}}